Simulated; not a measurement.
{"formula": "CsTi2Cl7", "space_group": "P2_1/m", "property": "band gap and magnetic moments under pressure", "method": {"name": "r²SCAN+U+rVV10 (U = 1.4 eV on Ti), from cells of slightly less and more volume with the shape and atoms relaxed, at 0 K", "program": "dft", "known_error": "In our tests of r²SCAN on nine mostly stiff crystals without moments, the gap's dE/d ln V was on average 1.0 eV from the measured one and its dE/dP 7 meV per GPa, though a soft crystal's error per GPa can be many times that, and those tests say nothing of a magnet's slopes."}, "notes": ["The remaining notes are on the crystal's structure and ground state.", "In our tests on five chlorides and bromides, the gap in r²SCAN with a U was up to 1.5 eV too narrow.", "r²SCAN+U+rVV10 can choose the wrong magnetic order, or give one to a crystal that really has none.", "A U can give moments to a compound with one d electron that really has none, as it does the metal SrVO₃, and VO₂, whose ions really pair."], "caution": "Some of these results are doubtful; see the notes after them.", "structure": {"cell": {"a": 6.27, "b": 11.711, "c": 7.209, "beta": 90.96}, "sites": [["Cs", "2e", 0.0585, 0.25, 0.3627], ["Ti", "4f", 0.4054, 0.1102, 0.8546], ["Cl", "2e", 0.1062, 0.25, 0.8644], ["Cl", "2e", 0.5621, 0.25, 0.6363], ["Cl", "2e", 0.5544, 0.25, 0.0891], ["Cl", "4f", 0.2503, 0.004, 0.6264], ["Cl", "4f", 0.2647, 0.5006, 0.1132]], "relaxed_in": "r²SCAN+U+rVV10 (U = 1.4 eV on Ti)", "starting_structure": "a calculated one from the Materials Project"}, "values": {"gap_slope_with_pressure_meV_per_GPa": -43.0, "gap_slope_with_log_volume_eV": 0.73, "least_direct_gap_slope_with_log_volume_eV": 0.63, "log_moment_slope_with_log_volume": 0.07, "hydrostatic_bulk_modulus_GPa": 17.1}, "ground_state": {"method": "r²SCAN+U+rVV10", "program": "dft", "energy_above_hull_meV_per_atom": 7, "band_gap_eV": 1.9, "magnetic_order": "antiferromagnetic"}, "notes_on_the_results": {"notes": ["With 2% less and more volume (steps of 0.02 in ln V), and the shape and atoms relaxed, in the same magnetic order, the pressure changes by +0.37 and −0.31 GPa, which is a bulk modulus of 17.1 GPa. Each 1% of volume changes a by 0.43%, b by 0.20% and c by 0.37%, and the angles too.", "The r²SCAN+U+rVV10 gap changes by −15 meV when squeezed and by +14 meV when stretched, so dE/d ln V is 0.73 eV and dE/dP is −43.0 meV per GPa.", "The least direct gap changes by −13 meV when squeezed and by +12 meV when stretched, so its dE/d ln V is 0.63 eV and its dE/dP is −36.7 meV per GPa.", "The integral of the spin density's size, which is 0.22 μB per atom, changes by −0.14% when squeezed and by +0.12% when stretched, so d ln m/d ln V is 0.07.", "A slope of under 1 eV in the volume is within the method's error, so even its sign is unsure.", "The remaining notes are on the crystal's structure and ground state.", "The crystal lies 7 meV per atom above another structure of this formula, a measured one (COD 1540763) in space group P2/c."]}, "run_times": {"this_property": ["r²SCAN+U+rVV10 relaxation in a fixed cell, 9 runs (20 atoms, 72 k-points, spin-polarised): from 57 s (2 steps) to 2.6 min (4 steps) on 16 vCPUs (AMD EPYC), summing to 14 min.", "r²SCAN+U+rVV10 single point with band energies, 3 runs (20 atoms, 72 k-points, spin-polarised): from 52 s (bands at 41 k-points) to 57 s (bands at 40 k-points) on 16 vCPUs (AMD EPYC), summing to 2.8 min.", "Together these used 4.5 vCPU-hours."]}}